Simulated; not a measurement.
{"formula": "GdHICl", "space_group": "P6_3mc", "property": "effective masses", "method": {"name": "r²SCAN+rVV10 without spin–orbit coupling or phonons, as the bare bands' conductivity masses, averaged over each edge's carriers at 300 K", "program": "The DFT code and BoltzTraP2 26.3.1"}, "notes": ["A carrier's mass is the harmonic mean over directions.", "The distance to the next band is the least at one k-point, among the states within 0.1 eV of the edge.", "The masses are averaged over magnetic domains.", "Spin–orbit coupling on its heavy atoms can change the masses markedly.", "The moments are held in their order, which a real crystal may have lost at 300 K. Another order, even of nearly the same energy, can halve or double a heavy mass.", "Values are capped at 50 mₑ. A heavier mass is only rough, and the interpolation's noise can make it far too light.", "The magnetic cell is 4 times as large as the crystal's primitive cell. That folds the bands, so the next band can be the same one, brought from another wavevector.", "The remaining notes are on the crystal's structure and ground state.", "The gap of a halide in r²SCAN+rVV10 is typically 25 to 35% too narrow, by our tests.", "With spin–orbit coupling a gap in r²SCAN+rVV10 is usually too narrow, so it needn't be nearer the real one than the gap without.", "r²SCAN+rVV10 can choose the wrong magnetic order, or give one to a crystal that really has none."], "caution": "Some of these results are doubtful; see the notes after them.", "values": {"electron_mass_mₑ": "over 50", "electron_masses_by_direction_mₑ": {"in the ab plane": "over 50", "along c": "over 50"}, "electron_density_of_states_mass_mₑ": 50, "effective_density_of_conduction_states_at_300_K_per_cm3": 8.9e+21, "distance_to_the_next_conduction_band_of_its_spin_eV": 0.0, "hole_mass_mₑ": 1.7, "hole_masses_by_direction_mₑ": {"in the ab plane": 1.3, "along c": 6.5}, "hole_density_of_states_mass_mₑ": 4.0, "effective_density_of_valence_states_at_300_K_per_cm3": 2e+20, "distance_to_the_next_valence_band_of_its_spin_eV": 0.0}, "structure": {"cell": {"a": 3.911, "c": 14.169}, "sites": [["Gd", "2a", 0, 0, 0], ["H", "2b", "1/3", "2/3", 0.0035], ["I", "2b", "1/3", "2/3", 0.6531], ["Cl", "2b", "1/3", "2/3", 0.3804]], "relaxed_in": "r²SCAN+rVV10", "starting_structure": "a calculated one from the Open Quantum Materials Database"}, "ground_state": {"method": "r²SCAN+rVV10", "program": "dft", "energy_above_hull_meV_per_atom": 12, "magnetic_order": "antiferromagnetic"}, "notes_on_the_results": {"notes": ["Electrons: 270 mₑ in the ab plane and 1900 along c, with a harmonic mean of 380. Their density-of-states mass, with all bands and valleys, is 49.9 mₑ. Two bands of one spin meet at the edge, to within 5 meV.", "The conduction bottom is probably gadolinium's empty 4f level, as it chiefly was in 161 of the 162 similar crystals with such heavy electrons whose edges we analysed. The electrons' masses then depend strongly on where that level falls, and in one repeat a second code's was nearly three times as heavy.", "The remaining notes are on the crystal's structure and ground state.", "The ground state's band edges weren't searched for again with spin–orbit coupling, so its gap with that may be too wide."], "on_the_method": {"known_error": "We have no test on magnets or on bands as narrow as its electrons', whose masses depend strongly on the functional, and whose real carriers often hop as small polarons."}}, "run_times": {"this_property": ["r²SCAN+rVV10 single point with band energies, 10 runs (32 atoms, 108 k-points, spin-polarised): from 32 s (bands at 4 k-points) to 14 min (bands at 160 k-points) on 16 vCPUs, summing to 53 min.", "BoltzTraP2, band interpolation and Boltzmann transport (32 atoms, 68 bands, 300 irreducible k-points): 21 s on 4 vCPUs (AMD EPYC).", "Together these used 14 vCPU-hours."]}}